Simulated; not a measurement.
{"formula": "Li2C2O2N8·4H2O", "space_group": "P-1", "property": "spin–orbit splittings at the band edges", "method": {"name": "r²SCAN with spin–orbit coupling", "program": "dft", "known_error": "In our tests on 11 semiconductors with no atom heavier than tellurium, r²SCAN's split-off energies were typically 5% under the measured ones (in Carrier and Wei, arXiv:cond-mat/0403409), while its gaps are usually too narrow, and its spin splittings have had only one test against measurement (Sakano et al., arXiv:1205.3005)."}, "notes": ["The bands, and so the gap, were made self-consistent with spin–orbit coupling, with no atom moved.", "The crystal has an inversion, which with time reversal keeps every level twofold, so no band's spins are split.", "Coordinates of k are in the reciprocal axes of the conventional cell.", "The remaining notes are on the crystal's structure and ground state.", "The gap in r²SCAN+rVV10 is typically 20 to 30% too narrow, by our tests."], "structure": {"cell": {"a": 5.161, "b": 6.332, "c": 8.255, "alpha": 106.91, "beta": 99.26, "gamma": 112.18}, "sites": [["Li", "2i", 0.1594, 0.3595, 0.4065], ["C", "2i", 0.0713, 0.924, 0.0037], ["O", "2i", 0.1892, 0.7273, 0.4972], ["O", "2i", 0.2227, 0.0335, 0.3181], ["O", "2i", 0.4361, 0.4491, 0.6596], ["N", "2i", 0.1057, 0.7719, 0.8684], ["N", "2i", 0.2036, 0.9164, 0.1554], ["N", "2i", 0.261, 0.6769, 0.9403], ["N", "2i", 0.3237, 0.762, 0.1136], ["H", "2i", 0.1728, 0.8263, 0.4278], ["H", "2i", 0.377, 0.527, 0.7583], ["H", "2i", 0.3956, 0.8159, 0.571], ["H", "2i", 0.4996, 0.6557, 0.297]], "relaxed_in": "r²SCAN+rVV10", "starting_structure": "a calculated one from the Materials Cloud three-dimensional crystals database, as copied in the data set Massive Atomic Diversity"}, "values": {"r²SCAN_gap_without_the_coupling_eV": 3.5, "r²SCAN_gap_with_the_coupling_eV": 3.5, "valence_top_at": "Γ", "conduction_bottom_at": "zone-boundary point k = (0.5, 0, −0.5)", "valence_spin_splitting_meV": 0, "valence_spin_splitting_coefficient_α_eV_Å": 0, "conduction_spin_splitting_meV": 0, "conduction_spin_splitting_coefficient_α_eV_Å": 0}, "ground_state": {"method": "r²SCAN+rVV10", "program": "dft", "energy_above_hull_meV_per_atom": 313, "magnetic_order": "none"}, "notes_on_the_results": {"notes": ["Without the coupling, neither edge is a threefold level that lies clear of the other bands, so no split-off energy is given."]}, "run_times": {"this_property": ["r²SCAN single point, 2 runs (26 atoms): 5 s (60 k-points) and 6 s (168 k-points) on 16 vCPUs (AMD EPYC).", "r²SCAN single point with band energies, 3 runs (26 atoms, 60 k-points): from 7 s (bands at 29 k-points) to 10 s (bands at 190 k-points) on 16 vCPUs (AMD EPYC), summing to 25 s.", "r²SCAN+SOC single point with band energies (26 atoms, 60 k-points, with a search for the band edges over many further k-points): 9 s on 16 vCPUs (AMD EPYC).", "Together these used 12 vCPU-minutes."]}}